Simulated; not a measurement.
{"material": "Cd(0001) on C-ended MoC(0001) (tungsten carbide structure)", "family": "metal films on conducting carbides and nitrides", "design": {"metal": "Cd(0001)", "substrate": "MoC(0001):C"}, "interface": "Cd(0001) on C-ended MoC(0001) (tungsten carbide structure)", "metal_structure": "hcp", "model": "A clean film on a clean face, at 0 K. It is strained to a common cell with at least six of its atoms to a layer, and never to a smaller one or a multiple of that, even where the two lattices match, so it usually meets the face at many different sites. The work of adhesion is the work to part them, or twice the metal's surface energy if that is less. The contact angle follows from it by the Young–Dupré equation.", "method": "r²SCAN+rVV10 with PAW at 450 eV, in the DFT code. The learned potential PET-MAD searched for the face's reconstruction and the film's placing, and DFT relaxed the lowest that it found, with the ceramic's lower half held and the film's outer layers rigid. There is no dipole correction. Each material's crystal and surface energy, and an insulator's band edges, were calculated once beforehand, and aren't among this design's timed runs.", "check_against_measurements": {"summary": "The work of adhesion was compared with published wetting, mostly read at second hand (Samsonov 1980, Xiao 1996, Nicholas 1998, Frage 2002, and others). Nearly all is of liquid drops, whose works were divided by 0.78, the median ratio of the liquids' measured tensions to the calculated surface energies. Only six pairs on these crystals were scored, too few for a verdict. Changes between Ag, Cu, Co and Ni on TiN were 0.89 J/m² off, against 1.68 for predicting none. The one change of substrate was 2.7 J/m² off, against a single doubtful angle for Co on ZrN, so the least change is supported only for a change of metal. On TiN and TiC, Ag, Cu, Co and Sn came out 0.5 to 1.2 J/m² too high. Pairs that reacted in the laboratory or were disputed were left out, though some are allowed here, such as Co on TiC. The angle was not scored, and the height is unchecked. Those six are all on the rock salt structure. Two that were found later, Cu on Mo₂C and Ag on Ti₂SnC, were missed by 0.1 and 0.2 J/m². The second was calculated to wet fully, so its value is just twice silver's surface energy. The other structures are unchecked, as are films of Sb, Bi and compounds.", "properties": {"work of adhesion": {"bar": "missed, with an error in a change of 1.30 J/m² where at most 0.45 was allowed, on 4 independent changes where 8 were needed", "least_change_taken_as_resolved": "1.5 J/m²"}}}, "warnings": ["This face's ending names its highest atoms, or an ionic crystal's highest cation, which needn't make up its whole outer plane."], "work_of_adhesion_J_per_m2": 0.92, "work_to_part_J_per_m2": 2.01, "work_to_part_before_sides_relax_J_per_m2": 2.39, "work_to_part_by_PET_MAD_J_per_m2": 2.29, "given_back_as_sides_relax_J_per_m2": {"film": 0.21, "ceramic": 0.18}, "contact_angle_degrees": 0, "metal_surface_energy_J_per_m2": 0.46, "ceramic_surface_energy_mean_of_both_faces_J_per_m2": 5.04, "first_layer_above_highest_ceramic_atom_angstrom": 2.02, "first_layer_to_nearest_ceramic_atom": {"Cd–Mo": {"least_angstrom": 2.99, "mean_angstrom": 3.38, "film_atoms": 7, "film_atoms_near_the_least": 4, "near_means_within_angstrom": 0.35}, "Cd–C": {"least_angstrom": 2.28, "mean_angstrom": 2.36, "film_atoms": 7, "film_atoms_near_the_least": 7, "near_means_within_angstrom": 0.35}}, "in_the_top_angstrom_of_a_cell_of_the_bare_face": "1 C", "area_angstrom2": 51.2, "film_principal_strains": [-0.0212, -0.0212], "angle_as_laid_between_film_shortest_in_plane_bond_and_face_shortest_repeat_degrees": 21.8, "k_mesh": [4, 4, 1], "crystals": ["MoC is indexed in P-6m2, with a = 2.906 Å, c = 2.815 Å, as DFT relaxed it. It started from the Materials Project's entry mp-2305, which PET-MAD relaxed first."], "structure_relaxed_by_PET_MAD": {"cell_angstrom": [[-7.265, 2.517, 0.0], [1.453, -7.55, 0.0], [0.0, 0.0, 28.658]], "elements": ["Mo", "Mo", "Mo", "Mo", "Mo", "Mo", "Mo", "C", "C", "C", "C", "C", "C", "C", "Mo", "Mo", "Mo", "Mo", "Mo", "Mo", "Mo", "C", "C", "C", "C", "C", "C", "C", "Mo", "Mo", "Mo", "Mo", "Mo", "Mo", "Mo", "C", "C", "C", "C", "C", "C", "C", "Cd", "Cd", "Cd", "Cd", "Cd", "Cd", "Cd", "Cd", "Cd", "Cd", "Cd", "Cd", "Cd", "Cd", "Cd", "Cd", "Cd", "Cd", "Cd", "Cd", "Cd", "Cd", "Cd", "Cd", "Cd", "Cd", "Cd", "Cd"], "positions_angstrom": [[-2.906, -5.033, 5.5], [-4.359, -2.516, 5.5], [-5.812, 0.0, 5.5], [0.0, -5.033, 5.5], [-1.453, -2.516, 5.5], [-2.906, 0.0, 5.5], [-5.812, -5.033, 5.5], [-2.906, -3.356, 6.826], [-4.359, -0.839, 6.826], [-5.812, 1.678, 6.826], [0.0, -3.356, 6.826], [-1.453, -0.839, 6.826], [-1.453, -5.872, 6.826], [-5.812, -3.356, 6.826], [-2.906, -5.033, 8.279], [-4.359, -2.517, 8.279], [-5.812, 0.0, 8.279], [-0.0, -5.033, 8.279], [-1.453, -2.517, 8.279], [-2.906, 0.0, 8.279], [0.0, 0.0, 8.279], [-2.905, -3.355, 9.654], [-4.36, -0.843, 9.644], [-5.808, 1.676, 9.639], [-0.0, -3.351, 9.642], [-1.452, -0.846, 9.629], [-1.459, -5.871, 9.627], [-5.806, -3.349, 9.626], [-2.912, -5.038, 11.151], [-4.355, -2.512, 11.154], [-5.809, -0.003, 11.173], [0.005, -5.026, 11.125], [-1.444, -2.523, 11.156], [-2.914, -0.003, 11.128], [0.007, -0.007, 11.123], [-2.898, -3.364, 12.386], [-4.348, -0.823, 12.377], [-5.83, 1.676, 12.364], [0.017, -3.375, 12.371], [-1.451, -0.833, 12.313], [-1.444, -5.878, 12.308], [-5.819, -3.362, 12.303], [-4.525, -2.942, 14.093], [-4.943, -5.955, 14.59], [-6.848, -1.311, 14.661], [-7.263, -4.188, 14.01], [-7.545, -7.14, 14.149], [-9.617, -2.438, 14.177], [-2.652, -7.775, 14.677], [-5.348, -1.158, 17.618], [-5.832, -3.947, 16.822], [-6.198, -6.856, 17.392], [-8.086, -2.186, 17.519], [-8.465, -5.073, 17.496], [-10.332, -0.386, 16.845], [-3.515, -5.745, 17.469], [-4.74, -2.707, 20.373], [-5.156, -5.584, 20.373], [-7.024, -0.91, 20.373], [-7.439, -3.786, 20.373], [-7.854, -6.662, 20.373], [-9.722, -1.988, 20.373], [-2.872, -7.381, 20.373], [-5.363, -1.149, 23.158], [-5.778, -4.026, 23.158], [-6.193, -6.902, 23.158], [-8.061, -2.228, 23.158], [-8.477, -5.104, 23.158], [-10.345, -0.43, 23.158], [-3.495, -5.823, 23.158]]}, "structure_relaxed_by_DFT": {"cell_angstrom": [[-7.265, 2.517, 0.0], [1.453, -7.55, 0.0], [0.0, 0.0, 28.658]], "elements": ["Mo", "Mo", "Mo", "Mo", "Mo", "Mo", "Mo", "C", "C", "C", "C", "C", "C", "C", "Mo", "Mo", "Mo", "Mo", "Mo", "Mo", "Mo", "C", "C", "C", "C", "C", "C", "C", "Mo", "Mo", "Mo", "Mo", "Mo", "Mo", "Mo", "C", "C", "C", "C", "C", "C", "C", "Cd", "Cd", "Cd", "Cd", "Cd", "Cd", "Cd", "Cd", "Cd", "Cd", "Cd", "Cd", "Cd", "Cd", "Cd", "Cd", "Cd", "Cd", "Cd", "Cd", "Cd", "Cd", "Cd", "Cd", "Cd", "Cd", "Cd", "Cd"], "positions_angstrom": [[-2.906, -5.033, 5.5], [-4.359, -2.516, 5.5], [-5.812, 0.0, 5.5], [0.0, -5.033, 5.5], [-1.453, -2.516, 5.5], [-2.906, 0.0, 5.5], [-5.812, -5.033, 5.5], [-2.906, -3.356, 6.826], [-4.359, -0.839, 6.826], [-5.812, 1.678, 6.826], [0.0, -3.356, 6.826], [-1.453, -0.839, 6.826], [-1.453, -5.872, 6.826], [-5.812, -3.356, 6.826], [-2.906, -5.033, 8.279], [-4.359, -2.517, 8.279], [-5.812, 0.0, 8.279], [0.0, -5.033, 8.279], [-1.453, -2.517, 8.279], [-2.906, 0.0, 8.279], [0.0, 0.0, 8.279], [-2.905, -3.354, 9.638], [-4.363, -0.841, 9.632], [-5.81, 1.677, 9.633], [-0.001, -3.351, 9.633], [-1.453, -0.84, 9.631], [-1.455, -5.87, 9.629], [-5.81, -3.354, 9.628], [-2.911, -5.035, 11.13], [-4.36, -2.509, 11.132], [-5.813, 0.0, 11.146], [0.002, -5.021, 11.12], [-1.449, -2.517, 11.137], [-2.92, -0.0, 11.118], [0.004, -0.007, 11.12], [-2.905, -3.361, 12.317], [-4.358, -0.816, 12.319], [-5.829, 1.672, 12.312], [0.019, -3.367, 12.316], [-1.468, -0.826, 12.282], [-1.443, -5.87, 12.274], [-5.817, -3.367, 12.264], [-4.532, -2.891, 14.094], [-4.995, -5.938, 14.585], [-6.88, -1.312, 14.682], [-7.274, -4.162, 14.013], [-7.558, -7.161, 14.135], [-9.68, -2.428, 14.155], [-2.665, -7.75, 14.677], [-5.331, -1.194, 17.579], [-5.84, -3.972, 16.806], [-6.192, -6.891, 17.446], [-8.083, -2.225, 17.565], [-8.453, -5.107, 17.49], [-10.32, -0.434, 16.911], [-3.52, -5.78, 17.5], [-4.729, -2.714, 20.273], [-5.144, -5.59, 20.273], [-7.013, -0.916, 20.273], [-7.428, -3.793, 20.273], [-7.843, -6.669, 20.273], [-9.711, -1.995, 20.273], [-2.861, -7.388, 20.273], [-5.352, -1.156, 23.059], [-5.767, -4.032, 23.059], [-6.182, -6.908, 23.059], [-8.05, -2.235, 23.059], [-8.466, -5.111, 23.059], [-10.334, -0.437, 23.059], [-3.484, -5.83, 23.059]]}, "work_of_adhesion_is_capped": "The calculated work to part is larger than the metal's own work of cohesion, so the work of adhesion is the latter. The work to part is the interface's, and a margin of under about 0.1 J/m² doesn't settle which would break first.", "run_times": ["search of a film's placings with PET-MAD (70 atoms): 40 s on 16 vCPUs (Intel Xeon).", "r²SCAN+rVV10 relaxation of a slab, 5 runs (28 to 70 atoms): 105 to 233 s each on 16 vCPUs (AMD EPYC, Intel Xeon)."]}